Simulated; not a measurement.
{"formula": "ZnSnAs2", "space_group": "I-42d", "property": "the elastic constants, and the bulk, shear and Young's moduli, in HSE06", "method": {"name": "small strains in HSE06, starting from the crystal as relaxed in HSE06", "program": "dft", "run_in": "HSE06", "as_run": ["The DFT code strained the relaxed crystal in HSE06. Its stresses are corrected for a coarse k-mesh by runs of r²SCAN."], "in_general": "The crystal is relaxed in HSE06, with D3 dispersion if its ground state is in HSE06+D3 or has layers, chains or molecules, and strained slightly along each independent direction, in its magnetic order. Each cell's atoms are relaxed on a coarse k-mesh, and r²SCAN's change of stress on a fine one corrects for that, except in magnetic, correlated or nearly gapless insulators. The moduli are Hill's means at 0 K. The DFT code relaxes the crystal and each strained cell's atoms, and gives the stresses. Our own scripts combine them and fit the constants."}, "notes": ["The DFT code strained the relaxed crystal in HSE06. Its stresses are corrected for a coarse k-mesh by runs of r²SCAN."], "structure": {"cell": {"a": 5.885, "c": 11.785}, "sites": [["Zn", "4a", 0, 0, 0], ["Sn", "4b", 0, 0, 0.5], ["As", "8d", 0.2304, 0.25, 0.125]], "relaxed_in": "HSE06", "starting_structure": "a measured one from the Crystallography Open Database"}, "values": {"bulk_modulus_in_HSE06_in_GPa": 61, "shear_modulus_in_HSE06_in_GPa": 35, "Young's_modulus_in_HSE06_in_GPa": 89}, "notes_on_the_results": {"notes": ["Elastic constants in GPa (atoms relaxed under strains of about 1%, x along a and y in the plane of a and b): C₁₁ = 92.0, C₁₂ = 45.0, C₁₃ = 45.1, C₃₃ = 94.7, C₄₄ = 46.4, C₆₆ = 46.1.", "A polycrystal, by Hill's mean: bulk modulus 61.0 GPa, shear modulus 35.5 GPa, Young's modulus 89.2 GPa, Poisson's ratio 0.26.", "Held at the hybrid's lattice and not its own, and with its atoms relaxed, r²SCAN gives a bulk modulus of 59.7 GPa and a shear modulus of 35.4 GPa."]}, "run_times": {"this_calculation": ["r²SCAN relaxation in a fixed cell for the elastic constants, 5 runs (8 atoms, 12×12×12 k-mesh): from 92 s (3 steps) to 7.7 min (6 steps) on 16 vCPUs (AMD EPYC), summing to 25 min.", "HSE06 relaxation in a fixed cell for the elastic constants, 4 runs (8 atoms, 75 k-points, 3 steps): 3.6 to 7.8 min each on 16 vCPUs (AMD EPYC), summing to 22 min.", "r²SCAN single point for the elastic constants, 4 runs (8 atoms, 75 k-points): 11 to 12 s each on 4 vCPUs (AMD EPYC), summing to 46 s.", "r²SCAN single point for the elastic constants, 4 runs (8 atoms, 12×12×12 k-mesh): 19 to 75 s each on 16 vCPUs (AMD EPYC), summing to 3.2 min.", "Together these used 14 vCPU-hours."]}}